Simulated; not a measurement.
{"series": "CH3CH(CH2)OH* → CH3CH(CH)OH* + H*, on the clean faces of conductors", "what_changes": "the face", "about": "These values are gathered from the members' own records, and the series may have further members that aren't given here. A pair of members is compared in the methods that have both. The methods disagree on it if two put it in opposite orders, each by more than any stated margin, and it's otherwise too close to tell if one is within that margin. Signs are counted likewise. A percentage is null where the mean size is within the margin. Agreement between methods doesn't show that they're right.", "quantities": [{"quantity": "the reaction's energy, in eV", "methods_and_checks": ["Plane-wave PAW DFT. rev-vdW-DF2 made the structures and vibrations, from starts that learned potentials proposed, and r²SCAN+rVV10, optB88-vdW and RPBE are single points on those structures. optB88-vdW is close kin to rev-vdW-DF2, so their agreement shows little, and RPBE has no dispersion, so it binds large fragments too weakly. A star marks what is adsorbed. Each fragment is alone in its cell on a clean face, where a film that grows is crowded and rough. Energies are electronic, with no zero-point energy unless they say so. Against 9 binding energies of H, O and small molecules on Ru, Rh and Ir, derived from measurements, the mean absolute error was 0.33 eV (29% of the mean size) in rev-vdW-DF2, 0.49 (43%) in r²SCAN+rVV10, 0.33 (29%) in optB88-vdW and 0.29 (25%) in RPBE. In rev-vdW-DF2, all of them were too strong. RPBE's error is mostly that of NH₃ and two alkanes, which it binds too weakly or not at all. In rev-vdW-DF2, 7 differences between them of over 0.2 eV (0.61 on average) were 25% off, and 100% had the right sign. So rev-vdW-DF2 missed our pass mark (0.2 eV and 25%, with differences under 50% off and 85% right in sign). Trends between faces are barely tested. No measured case had a halogen, a precursor or a large ligand, or was on Mo or a compound."], "members": [{"member": "Co(0001)", "rev-vdW-DF2": -0.2, "r²SCAN+rVV10": -0.09, "optB88-vdW": -0.12, "RPBE": -0.02}, {"member": "Rh(111)", "rev-vdW-DF2": -0.2, "r²SCAN+rVV10": -0.28, "optB88-vdW": -0.09, "RPBE": 0.01}], "agreement": {"margin": 0.05, "all methods but RPBE": {"on_each_member's_sign": {"agree": 2, "disagree": 0}, "on_each_pair's_order": {"agree": 0, "disagree": 0, "too_close_to_tell": 1}}, "all methods": {"on_each_member's_sign": {"agree": 0, "disagree": 0, "too_close_to_tell": 2}, "on_each_pair's_order": {"agree": 0, "disagree": 0, "too_close_to_tell": 1}}, "r²SCAN+rVV10 against rev-vdW-DF2": {"on_each_member's_sign": {"agree": 2, "disagree": 0}, "on_each_pair's_order": {"agree": 0, "disagree": 0, "too_close_to_tell": 1}, "mean_difference": 0.015, "mean_absolute_difference_as_percent_of_the_mean_size": 47.5, "mean_absolute_difference_in_changes_between_members_as_percent_of_their_mean_size": null}, "optB88-vdW against rev-vdW-DF2": {"on_each_member's_sign": {"agree": 2, "disagree": 0}, "on_each_pair's_order": {"agree": 0, "disagree": 0, "too_close_to_tell": 1}, "mean_difference": 0.095, "mean_absolute_difference_as_percent_of_the_mean_size": 47.5, "mean_absolute_difference_in_changes_between_members_as_percent_of_their_mean_size": null}, "RPBE against rev-vdW-DF2": {"on_each_member's_sign": {"agree": 0, "disagree": 0, "too_close_to_tell": 2}, "on_each_pair's_order": {"agree": 0, "disagree": 0, "too_close_to_tell": 1}, "mean_difference": 0.195, "mean_absolute_difference_as_percent_of_the_mean_size": 97.5, "mean_absolute_difference_in_changes_between_members_as_percent_of_their_mean_size": null}}}, {"quantity": "the barrier, as the rise from the reactants to the highest of them, the top and the products, in eV", "methods_and_checks": ["Plane-wave PAW DFT. rev-vdW-DF2 made the structures and vibrations, from starts that learned potentials proposed, and r²SCAN+rVV10, optB88-vdW and RPBE are single points on those structures. optB88-vdW is close kin to rev-vdW-DF2, so their agreement shows little, and RPBE has no dispersion, so it binds large fragments too weakly. A star marks what is adsorbed. Each fragment is alone in its cell on a clean face, where a film that grows is crowded and rough. Energies are electronic, with no zero-point energy unless they say so. Against 15 barriers of small molecules on Ru, Rh, Ir and NiAl, derived from measurements (three are those of functionals that match molecular beams, one of them RPBE), the mean absolute error was 0.41 eV (46% of the mean size) in rev-vdW-DF2, 0.50 (55%) in r²SCAN+rVV10, 0.35 (39%) in optB88-vdW and 0.16 (18%) in RPBE. On average rev-vdW-DF2 put the 7 from the gas 0.56 eV (77%) too low, the 5 splittings on the surface 0.29 eV (31%) too low and the 3 recombinations 0.28 eV (22%) too high. In rev-vdW-DF2, 29 differences between them of over 0.2 eV (0.87 on average) were 58% off, and 86% had the right sign. So rev-vdW-DF2 missed our pass mark (0.2 eV and 25%, with differences under 50% off and 85% right in sign). RPBE met it. Trends between faces are barely tested. No measured case had a halogen, a precursor or a large ligand, or was on Mo or a silicide."], "members": [{"member": "Co(0001)", "rev-vdW-DF2": 0.42, "r²SCAN+rVV10": 0.59, "optB88-vdW": 0.49, "RPBE": 0.6}, {"member": "Rh(111)", "rev-vdW-DF2": 0.35, "r²SCAN+rVV10": 0.3, "optB88-vdW": 0.45, "RPBE": 0.56}], "agreement": {"margin": 0.05, "all methods but RPBE": {"on_each_member's_sign": {"agree": 2, "disagree": 0}, "on_each_pair's_order": {"agree": 0, "disagree": 0, "too_close_to_tell": 1}}, "all methods": {"on_each_member's_sign": {"agree": 2, "disagree": 0}, "on_each_pair's_order": {"agree": 0, "disagree": 0, "too_close_to_tell": 1}}, "r²SCAN+rVV10 against rev-vdW-DF2": {"on_each_member's_sign": {"agree": 2, "disagree": 0}, "on_each_pair's_order": {"agree": 1, "disagree": 0}, "mean_difference": 0.06, "mean_absolute_difference_as_percent_of_the_mean_size": 28.6, "mean_absolute_difference_in_changes_between_members_as_percent_of_their_mean_size": 314.3}, "optB88-vdW against rev-vdW-DF2": {"on_each_member's_sign": {"agree": 2, "disagree": 0}, "on_each_pair's_order": {"agree": 0, "disagree": 0, "too_close_to_tell": 1}, "mean_difference": 0.085, "mean_absolute_difference_as_percent_of_the_mean_size": 22.1, "mean_absolute_difference_in_changes_between_members_as_percent_of_their_mean_size": 42.9}, "RPBE against rev-vdW-DF2": {"on_each_member's_sign": {"agree": 2, "disagree": 0}, "on_each_pair's_order": {"agree": 0, "disagree": 0, "too_close_to_tell": 1}, "mean_difference": 0.195, "mean_absolute_difference_as_percent_of_the_mean_size": 50.6, "mean_absolute_difference_in_changes_between_members_as_percent_of_their_mean_size": 42.9}}}]}